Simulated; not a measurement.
{"formula": "SrCu3Rh4O12", "space_group": "Im-3", "property": "plasma frequency and Fermi velocity", "method": {"name": "r²SCAN+U (U = 3 eV on Cu)", "program": "The DFT code and BoltzTraP2 26.3.1", "known_error": "In our tests on 28 metals, its plasma frequencies missed the measured ones by 13% in the median and were mostly too high, most of all in the magnets Fe and FeSn, at 1.7 and 2.6 times the measured."}, "notes": ["BoltzTraP2 interpolated the bands from 2807 irreducible k-points. The sums over the Fermi surface are at 300 K, without spin–orbit coupling. The plasma frequency is Drude's, unscreened. All electrons are taken to have one mean free path λ, which isn't calculated. Correlations that make electrons heavier are left out.", "These figures depend on the U, and this method can leave a real Mott insulator metallic.", "These are the figures of the magnetic order that is given, and can change much with that order.", "The remaining notes are on the crystal's structure and ground state.", "r²SCAN+U can choose the wrong magnetic order, or give one to a crystal that really has none."], "caution": "The crystal's structure or ground state is in some doubt; see the notes after the results.", "values": {"plasma_frequency_eV": 1.78, "rms_fermi_velocity_1e5_m_per_s": 1.88, "resistivity_times_mean_free_path_1e-16_ohm_m2": 32.9, "spin_polarisation_of_current_percent": -99}, "structure": {"cell": {"a": 7.462}, "sites": [["Sr", "2a", 0, 0, 0], ["Cu", "6b", 0, 0.5, 0.5], ["Rh", "8c", 0.25, 0.25, 0.25], ["O", "24g", 0, 0.1772, 0.3097]], "relaxed_in": "r²SCAN+U (U = 3 eV on Cu)", "starting_structure": "a calculated one from the Alexandria database"}, "ground_state": {"method": "r²SCAN+U", "program": "dft", "energy_above_hull_meV_per_atom": 17, "magnetic_order": "ferromagnetic", "kind_of_order_is_decided_in_this_method": false}, "notes_on_the_results": {"notes": ["The mean plasma frequency is 0.14 eV for the majority spin and 1.77 eV for the minority spin, which add in squares. In these sums the two spins have 0.01 and 0.34 states per eV and atom, with root-mean-square velocities of 0.76 and 1.92 × 10⁵ m/s. With one relaxation time, the current's spin polarisation is 99%, in favour of the minority spin.", "The remaining notes are on the crystal's structure and ground state.", "The magnetic order is undecided, since the lowest states are too close to rank with confidence.", "The Rh ions lie on a symmetry axis and, by a rough count from the net moment, may have their d level partly filled, and no run started from a Jahn–Teller distortion that alternates from ion to ion. So r²SCAN+U could have missed a gap that needs such a distortion, or an order of the orbitals or charges.", "The crystal comes out as a metal with its U, which suits insulators: a U favours moments, and an order of charges or orbitals that would open a gap can be missed.", "The ground state leaves out spin–orbit coupling, which is strong on Rh, and can change or remove the moments, and with them the order and any gap."]}, "run_times": {"this_property": ["r²SCAN+U single point with band energies, 20 runs (20 atoms, 8×8×8 k-mesh, spin-polarised): from 18 s (bands at 24 k-points) to 2.0 min (bands at 351 k-points) on 16 vCPUs, summing to 17 min.", "BoltzTraP2, band interpolation and Boltzmann transport, 6 runs (20 atoms, 16 bands): from 5 s (24 irreducible k-points) to 97 s (2,807 irreducible k-points) on 4 vCPUs (AMD EPYC), summing to 2.3 min.", "Together these used 4.8 vCPU-hours."]}}